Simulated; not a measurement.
{"formula": "CuTiF6", "space_group": "P-1", "property": "dielectric response", "method": {"name": "r²SCAN finite displacements for the vibrations and the Born charges, by forces and Berry phases, and HSE06 perturbation theory for the electronic permittivity, at 0 K, in its magnetic order", "program": "dft", "known_error": "In our tests of this method on magnetic insulators in which HSE06 gave a value, most of them with a U, the electronic permittivity was typically 5% from the measured one (12 crystals, whose mean errors reached 10%), and the static one typically 7% (15, many measured at room temperature, whose mean errors reached 21%)."}, "notes": ["Perturbation theory here doesn't take r²SCAN with spin, so the electronic permittivity is HSE06's, on the same structure.", "The indices and the reflectance, at normal incidence, hold well below the gap and above the vibrations, and the polarisability is by Clausius and Mossotti's relation. A single permittivity is a mean over directions, and the single index and the reflectance follow from the mean electronic permittivity. The principal indices are listed lowest first, and the birefringence is their spread.", "Tensors have x along a and y in the plane of a and b, and a Born tensor is that of the atom at its site's listed position, with a row for each direction of the field. An element's sites are numbered in the structure's order.", "The listed frequencies are harmonic, at Γ and transverse, with each degenerate set given once. Stability away from Γ wasn't calculated.", "The remaining notes are on the crystal's structure and ground state.", "r²SCAN can choose the wrong magnetic order, or give one to a crystal that really has none."], "caution": "Some of these results are doubtful; see the notes after them.", "values": {"static_permittivity": 7.85, "electronic_permittivity": 2.48, "ionic_permittivity": 5.37, "refractive_index": 1.58, "principal_refractive_indices": [1.555, 1.58, 1.591], "birefringence": 0.036, "reflectance_below_the_gap": 0.05, "electronic_polarisability_Å3_per_formula_unit": 7.99, "static_permittivity_tensor": [[7.32, -0.72, 0.48], [-0.72, 7.79, 0.26], [0.48, 0.26, 8.45]], "electronic_permittivity_tensor": [[2.48, 0.04, -0.02], [0.04, 2.45, 0.01], [-0.02, 0.01, 2.52]], "born_charges_e": [{"site": "Cu", "mean": 2.45, "tensor": [[2.5, 0.39, -0.05], [-0.27, 2.24, 0.2], [-0.05, 0.2, 2.62]]}, {"site": "Ti", "mean": 4.97, "tensor": [[4.98, -0.5, -0.05], [0.51, 4.86, 0.07], [0.07, 0.08, 5.07]]}, {"site": "F1", "mean": -1.24, "tensor": [[-1.63, -0.34, -0.88], [-0.41, -0.77, -0.39], [-0.91, -0.33, -1.33]]}, {"site": "F2", "mean": -1.24, "tensor": [[-1.36, 0.6, 0.76], [0.53, -1.05, -0.55], [0.74, -0.6, -1.3]]}, {"site": "F3", "mean": -1.23, "tensor": [[-0.75, -0.21, 0.17], [-0.24, -1.73, 0.81], [0.16, 0.8, -1.21]]}], "infrared_active_frequencies_cm-1": [130, 160, 172, 189, 220, 232, 287, 384, 390, 515, 518, 593], "permittivity_that_each_adds": [0.59, 1.06, 0.28, 0.37, 0.45, 0.56, 0.13, 0.08, 0.09, 0.69, 0.61, 0.46], "other_optical_frequencies_cm-1": [98, 117, 189, 285, 288, 298, 374, 495, 649], "highest_polar_longitudinal_frequency_cm-1": 756}, "structure": {"cell": {"a": 4.99, "b": 5.098, "c": 5.292, "alpha": 62.46, "beta": 89.75, "gamma": 61.79}, "sites": [["Cu", "1a", 0, 0, 0], ["Ti", "1f", 0.5, 0, 0.5], ["F", "2i", 0.1445, 0.1122, 0.2495], ["F", "2i", 0.2476, 0.1194, 0.7429], ["F", "2i", 0.3985, 0.4529, 0.2724]], "relaxed_in": "r²SCAN", "starting_structure": "a calculated one from the Materials Project"}, "ground_state": {"method": "r²SCAN", "program": "dft", "energy_above_hull_meV_per_atom": 0, "magnetic_order": "antiferromagnetic"}, "notes_on_the_results": {"notes": ["Of the 5.37 that the ions add to the mean permittivity, 1.06 comes from the vibration at 160 cm⁻¹ (kinetic energy 67% Cu and 29% F), 0.69 from that at 515 cm⁻¹ (76% F and 23% Ti) and 0.61 from that at 518 cm⁻¹ (79% F and 20% Ti). The lowest vibration that adds 0.1 or more is at 130 cm⁻¹ (88% F and 12% Cu), and adds 0.59. The polar vibrations' mean frequency, weighted by what each adds and taken over inverse squares, is 207 cm⁻¹.", "The lowest optical vibration's kinetic energy is 100% F, and the highest one's 100% F.", "Where the gap without exact exchange is narrow or closed, as it is here, HSE06's electronic permittivity can be far off.", "The structure's symmetry forbids piezoelectricity.", "For comparison, the crystal was relaxed again and calculated wholly in PBEsol, with a U of 7 eV on Cu. Its volume there is 5.3% larger. Its gap on the k-mesh is then 3.42 eV. That gives a mean electronic permittivity of 2.70 and a static one of 8.31, with the lowest vibration at 74 cm⁻¹. That relaxation, and any run in PBEsol with phonons or Berry phases, count in this record's times, but not in its values.", "The remaining notes are on the crystal's structure and ground state.", "Learned potentials relaxed some other structures of this formula and put them higher, and DFT didn't calculate them, so one may still be lower.", "Without a U, the gap in r²SCAN of a compound with moments on an open d shell can be several times too narrow."]}, "run_times": {"this_property": ["r²SCAN finite-difference Γ-point phonons with their ground state (16 atoms, 120 k-points, spin-polarised): 9.8 min on 16 vCPUs (AMD EPYC).", "r²SCAN single point with Berry-phase polarisation, 25 runs (16 atoms, 245 k-points, spin-polarised): 25 to 59 s each on 16 vCPUs (AMD EPYC), summing to 19 min.", "HSE06 single point (16 atoms, 48 k-points, spin-polarised): 50 s on 16 vCPUs (AMD EPYC).", "HSE06 DFPT permittivity and Born charges with their ground state (16 atoms, 48 k-points, further k-points of its own for the field's response, spin-polarised): 6.0 min on 32 vCPUs (AMD EPYC).", "PBEsol+U single point, 4 runs (16 atoms, spin-polarised): from 11 s (24 k-points, light settings) to 23 s (60 k-points) on 4 vCPUs (AMD EPYC), summing to 60 s.", "PBEsol+U single point (16 atoms, 196 k-points, spin-polarised): 20 s on 16 vCPUs (AMD EPYC).", "PBEsol+U search for the lowest filling of the orbitals, 2 runs (16 atoms, 18 k-points, spin-polarised, light settings): 8 to 33 s each on 4 vCPUs (AMD EPYC).", "PBEsol+U relaxation (16 atoms, 60 k-points, spin-polarised, 8 steps): 20 s on 16 vCPUs (AMD EPYC).", "PBEsol+U single point with band energies, 2 runs (16 atoms, 196 k-points, spin-polarised): 19 s (bands at 22 k-points) and 24 s (bands at 134 k-points) on 16 vCPUs (AMD EPYC).", "PBEsol+U DFPT Γ-point phonons, permittivity and Born charges with their ground state (16 atoms, 60 k-points, further k-points of its own for the field's response, spin-polarised): 68 s on 16 vCPUs (AMD EPYC).", "Together these used 12 vCPU-hours."]}}